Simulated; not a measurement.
{"formula": "Sr3AgAl3Ge2", "space_group": "P-62m", "property": "relaxed structure and formation energy", "method": {"name": "r²SCAN", "program": "dft", "known_error": "On alloys and other crystals with few anions or none in our tests, it missed measured formation enthalpies by 0.05 eV per atom and volumes by 1.5% on average. Its competing phases and elements may have used any of our builds. Put on one zero, their energies agreed within 0.13 meV per atom in nine of ten, but about one magnetic run in fifty ended in another state."}, "notes": ["A learned potential took the relaxation's first steps, and DFT finished it. No distortion of lower symmetry was looked for, except any that an order of spins or orbitals brings, so the crystal may be unstable against one.", "The hull is built from a list of measured and predicted phases of these elements, in the same method. Most of those were relaxed by a learned potential and then loosely by DFT, which in a few left the potential's cell as it was.", "In our tests the cohesive energies of 22 transition metals missed by 0.4 eV per atom on average, and a compound carries its elements' errors in proportion.", "The states at the Fermi level are averaged over about 0.1 eV.", "The formation energy is relative to fcc Sr (ferromagnetic in r²SCAN, unlike the real metal; the moments lower that metal by about 8 meV per Sr atom), fcc Ag, fcc Al and diamond Ge.", "Our list of phases has no other structure of this formula, so none was compared."], "structure": {"cell": {"a": 7.293, "c": 4.644}, "sites": [["Sr", "3f", 0.4264, 0, 0], ["Ag", "1a", 0, 0, 0], ["Al", "3g", 0.7673, 0, 0.5], ["Ge", "2d", "1/3", "2/3", 0.5]], "relaxed_in": "r²SCAN", "before_relaxation": {"source": "a calculated one from the Alexandria database", "space_group": "P-62m", "cell": {"a": 7.334, "c": 4.668}, "sites": [["Sr", "3f", 0.4268, 0, 0], ["Ag", "1a", 0, 0, 0], ["Al", "3g", 0.7668, 0, 0.5], ["Ge", "2d", "1/3", "2/3", 0.5]]}}, "values": {"formation_energy_eV_per_atom": -0.439, "energy_above_hull_meV_per_atom": 69, "cohesive_energy_eV_per_atom": 3.42, "band_gap_eV": 0.0, "states_at_fermi_level_per_eV_per_atom": 0.21, "unenhanced_sommerfeld_coefficient_mJ_per_K2_per_mol_of_atoms": 0.49, "density_g_per_cm3": 4.63, "volume_Å3_per_atom": 23.77, "magnetic_order": "none", "dimensions_of_bonding": 3, "is_polar": false, "nearest_neighbours_Å": {"Al–Ge": 2.87, "Ag–Al": 2.88, "Sr–Ag": 3.11}, "neighbours": {"Sr": "1 Ag at 3.11 Å, 4 Ge at 3.18 Å, 6 Al (2 at 3.40 and 4 at 3.56 Å) and 4 Sr at 3.76 Å", "Ag": "6 Al at 2.88 Å and 3 Sr at 3.11 Å", "Al": "2 Ge at 2.87 Å, 2 Ag at 2.88 Å, 2 Al at 2.94 Å and 6 Sr (2 at 3.40 and 4 at 3.56 Å)", "Ge": "3 Al at 2.87 Å and 6 Sr at 3.18 Å"}, "lowest_mixture_of_other_formulas": [{"formula": "Sr3Al2Ge2", "space_group": "Immm", "share_of_atoms": 0.518, "formation_energy_eV_per_atom": -0.602, "structure_is_from": "the Materials Project"}, {"formula": "SrAg2Al3", "space_group": "P6/mmm", "share_of_atoms": 0.296, "formation_energy_eV_per_atom": -0.302, "structure_is_from": "Alexandria"}, {"formula": "SrAlGe", "space_group": "P-6m2", "share_of_atoms": 0.111, "formation_energy_eV_per_atom": -0.557, "structure_is_from": "the Materials Project"}, {"formula": "Sr2AgGe3", "space_group": "Fmmm", "share_of_atoms": 0.074, "formation_energy_eV_per_atom": -0.6, "structure_is_from": "OQMD"}], "energy_above_that_mixture_meV_per_atom": 69}, "notes_on_the_results": {"notes": ["No moments survive from a start with parallel spins.", "Its electrons could fill whole bands, but these overlap the next by at least 1.08 eV."]}, "run_times": {"relaxation_and_ground_state": ["The learned potential PET-MAD, first guess at the structure, which DFT may not use (9 atoms): 12 s on 4 vCPUs (Intel Xeon).", "r²SCAN single point, 4 runs (9 atoms): from 11 s (200 k-points, light settings) to 19 s (200 k-points, spin-polarised, light settings) on 4 vCPUs (AMD EPYC), summing to 64 s.", "r²SCAN relaxation (9 atoms, 200 k-points, 5 steps): 22 s on 4 vCPUs (AMD EPYC).", "r²SCAN relaxation (9 atoms, 539 k-points, 4 steps): 12 s on 16 vCPUs (AMD EPYC).", "r²SCAN single point with band energies (9 atoms, 324 k-points, bands at 108 k-points): 12 s on 16 vCPUs (AMD EPYC).", "Together these used 13 vCPU-minutes."]}}